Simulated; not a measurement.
{"formula": "MnFe4B2P", "space_group": "I4/mcm", "property": "magnetic ground state among collinear orders", "method": {"name": "r²SCAN", "program": "dft", "known_error": "On metals of V to Ni other than oxides and halides in our tests, it told rightly whether a magnet has a net moment or is an antiferromagnet in 82 of 96, made strong magnets' net moments 14% too large on average, and gave moments to 13 of 22 that have no magnetic order."}, "notes": ["The moments are spins alone, and a site's is that within a sphere whose radius is about 0.4 of its atom's shortest bond.", "Moments that are too large can reverse the polarisation's sign, as they do in iron.", "r²SCAN puts the magnetic metals Cr, Fe and Co too low in energy beside many of their compounds, so one that has been made can seem unstable, most of all where that element is among its competing phases.", "In our tests r²SCAN made most magnetic metals' net moments too large, a few by over half. A weak moment can be several times too large, and even a large one may not be real."], "caution": "Some of these results are doubtful; see the notes after them.", "values": {"magnetic_order": "ferromagnetic", "kind_of_order_is_decided_in_this_method": true, "net_moment_μB_per_formula_unit": 11.19, "magnetisation_T": 1.67, "site_moments_μB": {"Mn": 2.69, "Fe": 2.19, "B": -0.1, "P": -0.07}, "spin_polarisation_at_fermi_level_percent": -23, "list_of_orders": [{"order": "parallel spins", "energy_meV_per_magnetic_atom": 0}, {"order": "spins opposed in none of the Fe–Mn pairs at 2.51 Å, all of the Fe–Fe pairs at 2.58 Å and none of the bridged Fe–Fe pairs at 2.90 Å", "energy_meV_per_magnetic_atom": 28}, {"order": "spins opposed in half of the Fe–Mn pairs at 2.51 Å, none of the Fe–Fe pairs at 2.58 Å and none of the bridged Fe–Fe pairs at 2.90 Å", "energy_meV_per_magnetic_atom": 101}, {"order": "Fe opposed to Mn (spins opposed in all of the Fe–Mn pairs at 2.51 Å, none of the Fe–Fe pairs at 2.58 Å and none of the bridged Fe–Fe pairs at 2.90 Å)", "energy_meV_per_magnetic_atom": 221}]}, "measured": ["Measured on Fe4MnPB2 (alloy, tetragonal Cr5B3 type, I4/mcm): saturation moment per atom 0.9387 μB (5 K, SQUID magnetometry)."], "structure": {"cell": {"a": 5.516, "c": 10.255}, "sites": [["Mn", "4c", 0, 0, 0], ["Fe", "16l", 0.1686, 0.6686, 0.1407], ["B", "8h", 0.3829, 0.8829, 0], ["P", "4a", 0, 0, 0.25]], "relaxed_in": "r²SCAN", "starting_structure": "a calculated one from the Materials Project"}, "ground_state": {"method": "r²SCAN", "program": "dft", "energy_above_hull_meV_per_atom": 38}, "notes_on_the_results": {"notes": ["By their coarse meshes of k-points, the list's energies can be several meV off.", "The polarisation is averaged over about 0.1 eV, and is negative since it favours the minority spin.", "This is the lowest state found from 21 collinear starts. The list's distances and energies, per Mn or Fe atom, are from rougher runs with fewer k-points, on the structure relaxed from parallel spins. With the two compared states relaxed and with the full k-points, the best other state lies 25 meV per Mn or Fe atom higher. The list leaves out further states, from +145 up."]}}